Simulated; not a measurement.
{"formula": "BaSrZnP2", "space_group": "Cmc2_1", "property": "Raman spectrum", "method": {"name": "harmonic modes at Γ, from force constants by displacements in r²SCAN+rVV10, and Born charges and Raman tensors by perturbation theory in r²SCAN, with Placzek's formula for a powder's areas at 532 nm and 300 K, off resonance", "program": "The DFT code, with our own scripts for the modes, their symmetries and their areas", "known_error": "In our tests on 40 insulators, half of 110 measured Raman lines were met within 1.4%, and nine in ten within 7%; the line of largest area was the one that is measured strongest in 8 of 10 crystals (whose spectra we took from memory), and no efficiency was set against a measured one."}, "notes": ["Strongest means of largest area. Widths aren't calculated, and a narrow line may stand taller.", "Only a few kinds of bond are examined in naming a mode's motion, so it may also stretch others."], "caution": "Some of these results are doubtful; see the notes after them.", "values": {"lines_allowed_by_symmetry": 27, "strongest_line_cm-1": 93, "strongest_line_percent_of_area": 21, "strongest_line_efficiency_1e-9_per_cm_per_sr": 1100, "total_efficiency_1e-9_per_cm_per_sr": 5100, "lines": [{"frequency_cm-1": 65, "symmetry": "A2", "area_percent_of_strongest": 41, "kinetic_energy_and_motion": "Ba 94%"}, {"frequency_cm-1": 67, "symmetry": "A1", "area_percent_of_strongest": 17, "kinetic_energy_and_motion": "Ba 51%, Zn 43%"}, {"frequency_cm-1": 74, "symmetry": "B2", "area_percent_of_strongest": 6, "kinetic_energy_and_motion": "Zn 57%, Ba 27%"}, {"frequency_cm-1": 76, "symmetry": "B1", "area_percent_of_strongest": 5, "kinetic_energy_and_motion": "Ba 57%, Sr 29%"}, {"frequency_cm-1": 82, "symmetry": "A1", "area_percent_of_strongest": 9, "kinetic_energy_and_motion": "Ba 41%, Zn 41%"}, {"frequency_cm-1": 93, "symmetry": "A1", "area_percent_of_strongest": 100, "kinetic_energy_and_motion": "Sr 45%, Ba 42%"}, {"frequency_cm-1": 97, "symmetry": "B2", "area_percent_of_strongest": 4, "kinetic_energy_and_motion": "Ba 63%, Zn 35%"}, {"frequency_cm-1": 101, "symmetry": "A1", "area_percent_of_strongest": 39, "kinetic_energy_and_motion": "Sr 58%, Zn 31%"}, {"frequency_cm-1": 108, "symmetry": "A2", "area_percent_of_strongest": 20, "kinetic_energy_and_motion": "Zn 50%, Sr 40%"}, {"frequency_cm-1": 129, "symmetry": "B2", "area_percent_of_strongest": 3, "kinetic_energy_and_motion": "Ba 60%, Sr 23%"}, {"frequency_cm-1": 134, "symmetry": "A2", "area_percent_of_strongest": 2, "kinetic_energy_and_motion": "Sr 59%, Zn 30%"}, {"frequency_cm-1": 138, "symmetry": "B1", "area_percent_of_strongest": 6, "kinetic_energy_and_motion": "Zn 53%, Sr 29%, P 16%"}, {"frequency_cm-1": 138, "symmetry": "B2", "area_percent_of_strongest": 7, "kinetic_energy_and_motion": "Zn 47%, Sr 39%"}, {"frequency_cm-1": 145, "symmetry": "A1", "area_percent_of_strongest": 34, "kinetic_energy_and_motion": "Zn 48%, Sr 21%, Ba 17%"}, {"frequency_cm-1": 172, "symmetry": "B2", "area_percent_of_strongest": "<1", "kinetic_energy_and_motion": "Sr 75%"}, {"frequency_cm-1": 196, "symmetry": "B2", "area_percent_of_strongest": 10, "kinetic_energy_and_motion": "P 63%, Zn 24%; stretches Zn–P"}, {"frequency_cm-1": 201, "symmetry": "A1", "area_percent_of_strongest": 42, "kinetic_energy_and_motion": "P 77%, Sr 18%; stretches Zn–P"}, {"frequency_cm-1": 214, "symmetry": "A1", "area_percent_of_strongest": 25, "kinetic_energy_and_motion": "P 81%"}, {"frequency_cm-1": 225, "symmetry": "A2", "area_percent_of_strongest": 24, "kinetic_energy_and_motion": "P 98%"}, {"frequency_cm-1": 228, "symmetry": "B1", "area_percent_of_strongest": 3, "kinetic_energy_and_motion": "P 80%"}, {"frequency_cm-1": 231, "symmetry": "A1", "area_percent_of_strongest": 7, "kinetic_energy_and_motion": "P 89%"}, {"frequency_cm-1": 237, "symmetry": "A2", "area_percent_of_strongest": 2, "kinetic_energy_and_motion": "P 80%, Zn 19%; stretches Zn–P"}, {"frequency_cm-1": 240, "symmetry": "B1", "area_percent_of_strongest": 4, "kinetic_energy_and_motion": "P 82%; stretches Zn–P"}, {"frequency_cm-1": 245, "symmetry": "B2", "area_percent_of_strongest": 3, "kinetic_energy_and_motion": "P 86%"}, {"frequency_cm-1": 257, "symmetry": "B2", "area_percent_of_strongest": 10, "kinetic_energy_and_motion": "P 96%; stretches Zn–P"}, {"frequency_cm-1": 263, "symmetry": "B2", "area_percent_of_strongest": 5, "kinetic_energy_and_motion": "P 94%"}, {"frequency_cm-1": 280, "symmetry": "A1", "area_percent_of_strongest": 43, "kinetic_energy_and_motion": "P 91%"}], "optical_modes_by_where_symmetry_allows_them": {"Raman": "5A2", "Raman and infrared": "9A1 + 4B1 + 9B2"}, "mean_electronic_permittivity": 8.71}, "structure": {"cell": {"a": 4.283, "b": 16.691, "c": 7.419}, "sites": [["Ba", "4a", 0, 0.2057, 0], ["Sr", "4a", 0, 0.0317, 0.3166], ["Zn", "4a", 0, 0.4109, 0.167], ["P", "4a", 0, 0.1582, 0.594], ["P", "4a", 0, 0.4436, 0.5218]], "relaxed_in": "r²SCAN+rVV10", "starting_structure": "a calculated one, made by putting other elements into a structure from the Materials Project or the Crystallography Open Database and relaxing it with the learned potential PET-OMat"}, "ground_state": {"method": "r²SCAN+rVV10", "program": "dft", "energy_above_hull_meV_per_atom": 0, "magnetic_order": "none"}, "notes_on_the_results": {"notes": ["In the vibration at 93 cm⁻¹, with the largest move of an atom taken as 0.1 Å, the first-order changes of length include −0.02 to +0.09 Å for Zn–P (2.49 to 2.69 Å long, and changing most at 2.69), −0.03 to +0.01 Å for Sr–P (2.95 to 3.09 Å long, and changing most at 2.95) and −0.06 to +0.03 Å for Ba–P (3.11 to 3.29 Å long, and changing most at 3.11).", "For the three strongest lines, the sites with at least 15% of the kinetic energy are: Sr (45%) and Ba (42%) in the A1 line at 93 cm⁻¹; P1 (76%) and P2 (16%) in the A1 line at 280 cm⁻¹; P2 (62%), Sr (18%) and P1 (15%) in the A1 line at 201 cm⁻¹. An element's sites are numbered in the structure's order.", "With a least direct gap of only 1.10 eV in r²SCAN+rVV10, the Raman strengths are rough, and in our test a gap of 1.2 eV gave ZnO the wrong strongest line. They grow fast as a gap narrows, so any error in the gap shows in them, and a laser of 2.33 eV that is near the real gap, or above it, gives other strengths, by resonance.", "Polar modes are given at their transverse frequencies, with only the Raman area that is scattered within about 15 cm⁻¹ of those. Their longitudinal and oblique waves scatter at other frequencies, up to 298 cm⁻¹, and are left out of the lines, the total and the shares.", "A separate calculation of its harmonic spectrum, by frozen waves, found no imaginary mode at its own wavevectors.", "The remaining notes are on the crystal's structure and ground state.", "At its size, the gap in r²SCAN+rVV10 is typically 20 to 40% too narrow, by our tests, and can be under half the real one."]}, "run_times": {"this_property": ["r²SCAN+rVV10 finite-difference Γ-point phonons with their ground state (10 atoms, 120 k-points): 4.1 min on 4 vCPUs (AMD EPYC 9R45).", "r²SCAN DFPT permittivity and Born charges with their ground state (10 atoms, 120 k-points, further k-points of its own for the field's response): 8.5 min on 4 vCPUs (AMD EPYC 7R13).", "r²SCAN DFPT Raman tensors and χ⁽²⁾ with their ground state (10 atoms, 108 k-points, 847-point k-mesh for the density and further k-points of its own for the field's response): 8.8 min on 16 vCPUs (AMD EPYC).", "Together these used 3.2 vCPU-hours."]}}